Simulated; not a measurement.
{"material": "amorphous SiO₂/largely crystalline HfO₂ with an oxide layer of 75% Sr and 25% Te", "family": "dipole layers between amorphous silica and largely crystalline hafnia", "design": {"dopant": "Te", "codopant": "Sr", "share": 75}, "added_cations_1e14_per_cm2": {"Sr": 5.44, "Te": 1.81}, "method": "Learned potentials made this structure. NEP89 quenched the two films, and PET-MAD relaxed them, and then, with every mass set to 25 u, melted the middle of the stack at 5000 K, held it at 3200 K for 4.5 ps, cooled it to 1400 K in 9 ps and then to 100 K, and relaxed it. r²SCAN at 500 eV (PAW, Γ point, dipole correction) then relaxed it for up to 12 steps, towards 0.12 eV/Å. Atoms tagged 0 stayed where the potentials put them, and those tagged 2 moved as one body. The undoped stacks' and crystalline oxides' values were calculated beforehand in the DFT code, with the same PAW files. A threshold shift is the vacuum step of a blank, which is the same stack with a layer of HfO₂, less this stack's.", "check_against_measurements": "This method missed its check: for six elements, differences between mean shifts were 0.32 V off, where 0.25 was allowed and predicting no change gives 0.44. That supports a large change's direction, and not its size. The other quantities are unchecked. Measured with Sr alone, in other stacks: the most negative of five caps of unknown dose (Kirsch et al., Applied Physics Letters, 2008), whose shifts were 0.25 to 0.6 V in size (Sivasubramani et al., VLSI Symposium 2007). No measured shift was compared for Te.", "limits": "There is no silicon channel, gate metal or fixed charge, and the layer was put at the interface by hand. The potentials have no explicit long-range electrostatics. PET-MAD's energies favour large dipoles more than r²SCAN's do, so it probably exaggerates differences between layers. The slab's free faces can set its gap. The melt's height is fixed by an assumed volume for each oxide, which the added thickness mostly repeats.", "note": "This is one small glass. Its step scatters from glass to glass by 0.6 to 1.2 V, depending on the layer, so only the mean of many is a prediction. A state's shares are as the DFT code divides it among the atoms, and another division would give other shares.", "zero_of_the_shifts": "The blank only adds HfO₂ to HfO₂, which should shift nothing, yet its vacuum step lies 0.26 ± 0.05 V from that of the stack with no layer, for an unknown cause. So the zero of these shifts is unsure by about that much, and those from the blank were mostly more negative than the measured ones.", "threshold_shift_of_all_cells_V": {"mean": -1.175, "standard_error": 0.09, "cells": 128, "mean_from_the_stack_with_no_layer": -0.911}, "r2SCAN": {"vacuum_step_hafnia_less_silica_eV": -0.643, "slab_gap_eV": 4.097, "highest_filled_state_shares": {"Si": 0.02, "O": 0.96, "Hf": 0.01, "Sr": 0.02, "Te": 0.0}, "lowest_empty_state_shares": {"Si": 0.01, "O": 0.48, "Hf": 0.12, "Sr": 0.03, "Te": 0.36}, "threshold_shift_V": -1.198, "largest_force_left_eV_per_angstrom": 0.102, "dopants": {"Sr": {"effective_coordination_number": 5.41, "oxygen_bond_angstrom": 2.535, "share_of_its_oxygens_on_Si": 0.58, "share_of_its_oxygens_on_Hf": 0.5}, "Te": {"effective_coordination_number": 3.51, "oxygen_bond_angstrom": 1.957, "share_of_its_oxygens_on_Si": 0.29, "share_of_its_oxygens_on_Hf": 0.71}}, "Si_O_Si_bridges": 42, "oxygens_on_one_Si": 12, "O_O_bonds": 0}, "structure_from_the_learned_potentials": {"cell_angstrom": [10.5, 10.5, 29.0], "elements": "Si O O O O Si Si O O O Si O Si O O Si Si O Si Si O O O O O O O Si O O Si O O O O O O O Si O Si Si O O Si O Si O O O O Si O O O O Si O O O Si O O Si O O Si O O Si Si Si O O O O Hf O O Hf Hf O O O O O Hf O O O O O Hf O O O Hf O O O O O O Hf O O Hf Hf Hf O O O O O Hf O O Hf Hf Hf O O Hf O O Hf O O O O Hf Hf O O Hf O Hf O Hf Hf O Hf Hf O O O Sr Sr Sr Te O O O O O Sr O Te Sr O Sr O", "tags": "111110100100100011010101010011010011110010011010100100100001111001011011112111211211121112121122212211112122121221111112222221212122112222122222111111111111111111", "positions_angstrom": [[5.259, 4.922, 15.353], [5.337, 8.727, 9.725], [9.606, 5.967, 10.651], [8.789, 8.38, 10.21], [6.788, 4.463, 15.862], [1.683, 9.349, 5.768], [9.179, 6.952, 9.46], [3.358, 4.165, 8.364], [4.925, 0.256, 5.526], [4.844, 7.34, 11.93], [9.61, 0.079, 5.953], [5.833, 0.377, 7.993], [3.444, 1.99, 11.311], [0.012, 7.313, 8.645], [5.95, 8.423, 5.197], [5.747, 9.278, 8.263], [8.25, 1.736, 9.816], [4.986, 2.074, 11.929], [7.364, 8.308, 6.041], [6.487, 1.488, 12.066], [2.105, 6.207, 7.612], [7.058, 8.697, 14.55], [8.967, 1.576, 5.775], [7.527, 4.993, 12.335], [4.511, 8.769, 7.317], [3.808, 6.4, 9.702], [7.072, 8.589, 7.624], [4.584, 9.181, 5.723], [9.293, 0.54, 10.262], [2.772, 3.282, 11.913], [1.116, 0.447, 8.074], [5.235, 6.531, 15.056], [8.209, 4.13, 6.465], [3.106, 8.949, 5.045], [6.361, 0.242, 13.111], [1.737, 5.469, 14.819], [6.885, 1.158, 10.513], [2.712, 0.557, 11.717], [8.014, 2.541, 6.697], [8.266, 6.064, 8.365], [7.663, 10.013, 13.865], [0.682, 6.831, 7.24], [0.907, 7.991, 6.162], [0.461, 9.44, 11.614], [4.24, 7.788, 10.534], [1.533, 2.036, 8.059], [9.383, 9.63, 11.114], [8.243, 2.182, 8.269], [1.455, 5.03, 9.96], [2.145, 10.183, 7.08], [6.48, 2.259, 6.289], [1.889, 9.884, 10.935], [10.131, 0.107, 7.51], [10.202, 5.732, 6.584], [7.688, 2.446, 12.664], [7.892, 6.78, 5.872], [8.597, 5.654, 6.816], [3.987, 2.076, 7.099], [8.492, 9.428, 5.633], [4.818, 4.098, 14.055], [0.413, 5.194, 11.231], [2.86, 8.623, 10.76], [8.503, 3.221, 10.406], [5.31, 1.259, 6.73], [0.48, 10.253, 5.074], [3.596, 1.949, 9.693], [3.064, 2.584, 8.297], [1.388, 10.398, 9.52], [1.983, 7.906, 14.082], [2.675, 5.5, 8.932], [1.065, 6.508, 13.849], [8.455, 3.766, 11.936], [8.695, 2.51, 17.227], [0.803, 8.832, 16.491], [2.032, 9.185, 22.141], [7.24, 0.189, 20.342], [4.127, 9.301, 18.693], [8.324, 0.363, 15.071], [9.031, 9.185, 22.139], [2.394, 0.426, 16.512], [2.072, 6.147, 19.842], [3.782, 8.859, 23.954], [3.351, 7.373, 18.87], [9.093, 4.978, 18.241], [0.235, 10.388, 20.288], [2.028, 1.213, 21.939], [0.259, 3.738, 18.192], [7.336, 5.643, 20.315], [3.862, 5.279, 20.338], [5.531, 3.934, 22.139], [2.268, 10.33, 14.563], [9.032, 3.937, 22.143], [5.495, 6.445, 19.747], [7.48, 2.675, 19.579], [3.781, 1.166, 23.894], [0.28, 6.418, 23.904], [3.783, 10.298, 22.423], [5.44, 0.301, 18.285], [7.282, 6.417, 23.899], [2.033, 3.937, 22.138], [0.27, 5.121, 20.258], [3.772, 9.348, 16.665], [3.702, 10.417, 20.338], [5.666, 1.57, 19.752], [0.284, 3.607, 23.953], [0.601, 7.556, 19.629], [5.531, 7.713, 23.529], [0.28, 10.3, 22.424], [7.185, 4.045, 17.862], [7.28, 3.607, 23.955], [0.312, 3.524, 16.169], [0.28, 8.861, 23.952], [9.029, 1.213, 21.943], [0.118, 2.438, 19.734], [3.566, 3.237, 17.769], [3.571, 1.945, 16.19], [10.106, 7.104, 14.215], [8.91, 1.243, 19.812], [9.174, 6.392, 19.731], [9.031, 7.713, 23.53], [9.032, 6.464, 21.945], [3.783, 6.417, 23.901], [5.531, 2.462, 23.529], [5.529, 1.212, 21.943], [0.281, 1.167, 23.896], [1.952, 1.21, 19.814], [7.28, 8.858, 23.954], [1.995, 4.808, 18.24], [5.529, 6.46, 21.946], [8.894, 7.912, 18.477], [9.031, 2.462, 23.529], [2.03, 7.714, 23.533], [5.52, 2.94, 18.116], [3.654, 2.388, 19.707], [0.282, 5.052, 22.43], [5.532, 9.184, 22.137], [3.782, 5.051, 22.428], [7.282, 1.166, 23.9], [0.062, 9.162, 18.518], [7.282, 5.049, 22.428], [2.03, 6.464, 21.948], [2.031, 2.462, 23.525], [7.283, 10.3, 22.426], [3.781, 3.608, 23.953], [2.023, 10.136, 18.437], [8.63, 9.719, 12.552], [4.569, 8.71, 13.986], [7.252, 9.41, 17.339], [2.951, 6.819, 16.439], [0.631, 9.274, 14.612], [1.786, 2.12, 17.935], [5.802, 8.278, 19.126], [1.249, 6.074, 12.289], [10.109, 4.035, 12.148], [4.057, 4.663, 16.45], [2.525, 3.314, 14.337], [6.04, 5.636, 18.089], [9.501, 2.202, 15.523], [7.794, 6.372, 14.332], [0.368, 0.897, 15.802], [5.0, 4.876, 11.91], [9.181, 0.062, 18.22]]}, "structure_after_r2SCAN": {"cell_angstrom": [10.5, 10.5, 29.0], "elements": "Si O O O O Si Si O O O Si O Si O O Si Si O Si Si O O O O O O O Si O O Si O O O O O O O Si O Si Si O O Si O Si O O O O Si O O O O Si O O O Si O O Si O O Si O O Si Si Si O O O O Hf O O Hf Hf O O O O O Hf O O O O O Hf O O O Hf O O O O O O Hf O O Hf Hf Hf O O O O O Hf O O Hf Hf Hf O O Hf O O Hf O O O O Hf Hf O O Hf O Hf O Hf Hf O Hf Hf O O O Sr Sr Sr Te O O O O O Sr O Te Sr O Sr O", "tags": "111110100100100011010101010011010011110010011010100100100001111001011011112111211211121112121122212211112122121221111112222221212122112222122222111111111111111111", "positions_angstrom": [[5.426, 4.828, 15.296], [5.348, 8.722, 9.722], [9.63, 5.953, 10.642], [8.78, 8.353, 10.205], [6.95, 4.354, 15.777], [1.683, 9.349, 5.768], [9.185, 6.936, 9.461], [3.358, 4.165, 8.364], [4.925, 0.256, 5.526], [4.879, 7.321, 11.917], [9.61, 0.079, 5.953], [5.833, 0.377, 7.993], [3.46, 1.974, 11.297], [0.012, 7.313, 8.645], [5.95, 8.423, 5.197], [5.747, 9.278, 8.263], [8.274, 1.709, 9.809], [4.992, 2.002, 11.928], [7.364, 8.308, 6.041], [6.511, 1.475, 12.081], [2.105, 6.207, 7.612], [7.16, 8.666, 14.539], [8.967, 1.576, 5.775], [7.546, 4.984, 12.235], [4.511, 8.769, 7.317], [3.802, 6.409, 9.696], [7.072, 8.589, 7.624], [4.584, 9.181, 5.723], [9.308, 0.498, 10.224], [2.819, 3.29, 11.886], [1.116, 0.447, 8.074], [5.377, 6.446, 15.05], [8.209, 4.13, 6.465], [3.106, 8.949, 5.045], [6.422, 0.232, 13.132], [1.854, 5.381, 14.754], [6.909, 1.16, 10.522], [2.678, 0.573, 11.702], [8.014, 2.541, 6.697], [8.266, 6.064, 8.365], [7.737, 9.991, 13.847], [0.682, 6.831, 7.24], [0.907, 7.991, 6.162], [0.476, 9.406, 11.579], [4.255, 7.786, 10.538], [1.533, 2.036, 8.059], [9.404, 9.599, 11.088], [8.243, 2.182, 8.269], [1.45, 5.006, 9.928], [2.145, 10.183, 7.08], [6.48, 2.259, 6.289], [1.899, 9.876, 10.922], [10.131, 0.107, 7.51], [10.202, 5.732, 6.584], [7.709, 2.448, 12.651], [7.892, 6.78, 5.872], [8.597, 5.654, 6.816], [3.987, 2.076, 7.099], [8.492, 9.428, 5.633], [4.971, 4.055, 13.969], [0.435, 5.173, 11.218], [2.888, 8.631, 10.764], [8.586, 3.176, 10.397], [5.31, 1.259, 6.73], [0.48, 10.253, 5.074], [3.613, 1.936, 9.679], [3.064, 2.584, 8.297], [1.404, 10.375, 9.502], [2.085, 7.826, 14.028], [2.675, 5.5, 8.932], [1.153, 6.437, 13.822], [8.486, 3.749, 11.909], [8.854, 2.359, 17.06], [0.966, 8.671, 16.434], [2.247, 9.001, 22.079], [7.442, 0.003, 20.273], [4.323, 9.126, 18.619], [8.462, 0.331, 15.016], [9.245, 9.001, 22.078], [2.588, 0.303, 16.471], [2.28, 5.972, 19.786], [3.997, 8.675, 23.892], [3.548, 7.205, 18.808], [9.294, 4.792, 18.178], [0.441, 10.197, 20.226], [2.242, 1.028, 21.878], [0.473, 3.568, 18.143], [7.544, 5.456, 20.249], [4.072, 5.096, 20.266], [5.746, 3.749, 22.078], [2.413, 10.228, 14.516], [9.247, 3.753, 22.081], [5.701, 6.273, 19.684], [7.706, 2.476, 19.47], [3.996, 0.982, 23.832], [0.495, 6.234, 23.843], [3.998, 10.114, 22.361], [5.623, 0.14, 18.211], [7.496, 6.233, 23.837], [2.247, 3.752, 22.076], [0.484, 4.932, 20.189], [3.942, 9.2, 16.582], [3.904, 10.215, 20.272], [5.878, 1.392, 19.685], [0.499, 3.423, 23.891], [0.804, 7.363, 19.544], [5.746, 7.528, 23.468], [0.495, 10.116, 22.362], [7.386, 3.874, 17.76], [7.495, 3.423, 23.893], [0.549, 3.332, 16.112], [0.495, 8.676, 23.891], [9.244, 1.029, 21.881], [0.315, 2.25, 19.662], [3.777, 3.096, 17.734], [3.777, 1.804, 16.15], [10.202, 7.026, 14.212], [9.114, 1.053, 19.767], [9.378, 6.201, 19.664], [9.245, 7.529, 23.469], [9.247, 6.28, 21.884], [3.997, 6.232, 23.84], [5.745, 2.277, 23.467], [5.744, 1.028, 21.882], [0.496, 0.982, 23.834], [2.159, 1.029, 19.761], [7.494, 8.674, 23.892], [2.198, 4.645, 18.173], [5.744, 6.276, 21.884], [9.085, 7.74, 18.429], [9.246, 2.277, 23.467], [2.245, 7.53, 23.472], [5.723, 2.786, 18.07], [3.859, 2.2, 19.656], [0.496, 4.868, 22.369], [5.747, 8.999, 22.076], [3.997, 4.866, 22.367], [7.497, 0.982, 23.839], [0.249, 8.985, 18.47], [7.496, 4.865, 22.366], [2.245, 6.28, 21.887], [2.246, 2.278, 23.464], [7.497, 10.116, 22.365], [3.996, 3.424, 23.892], [2.216, 9.976, 18.37], [8.657, 9.69, 12.516], [4.672, 8.648, 14.028], [7.445, 9.262, 17.283], [3.091, 6.668, 16.392], [0.771, 9.19, 14.594], [2.001, 1.965, 17.893], [5.991, 8.107, 19.05], [1.298, 6.055, 12.243], [10.133, 4.027, 12.144], [4.226, 4.511, 16.379], [2.714, 3.244, 14.34], [6.243, 5.462, 18.035], [9.721, 2.074, 15.414], [7.882, 6.344, 14.245], [0.516, 0.722, 15.795], [5.04, 4.87, 11.838], [9.386, -0.103, 18.156]]}, "run_times": ["melt and quench of 2 cells with the learned potential PET-MAD, 64 runs (162 atoms): 2,706 to 5,179 s each on 4 vCPUs (AMD EPYC, Intel Xeon).", "r²SCAN relaxation, 128 runs (162 atoms): 121 to 1,333 s each on 16 vCPUs (AMD EPYC, Intel Xeon).", "HSE06 single point, 4 runs (162 atoms): 609 to 1,243 s each on 16 vCPUs (AMD EPYC, Intel Xeon)."]}